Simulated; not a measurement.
{"formula": "Sr2Zn3O5", "space_group": "Immm", "property": "band gap under pressure", "method": {"name": "r²SCAN, from cells of slightly less and more volume with the shape and atoms relaxed, at 0 K", "program": "dft", "known_error": "In our tests of r²SCAN on nine mostly stiff crystals without moments, the gap's dE/d ln V was on average 1.0 eV from the measured one and its dE/dP 7 meV per GPa, though a soft crystal's error per GPa can be many times that."}, "notes": ["The remaining notes are on the crystal's structure and ground state.", "The gap of an oxide of Zn, Cd, In or tetravalent Sn in r²SCAN is often half the real one."], "caution": "Some of these results are doubtful; see the notes after them.", "structure": {"cell": {"a": 3.361, "b": 4.2, "c": 18.297}, "sites": [["Sr", "4i", 0, 0, 0.3932], ["Zn", "2a", 0, 0, 0], ["Zn", "4i", 0, 0, 0.2146], ["O", "2d", 0.5, 0, 0.5], ["O", "4i", 0, 0, 0.1061], ["O", "4j", 0.5, 0, 0.2777]], "relaxed_in": "r²SCAN", "starting_structure": "a calculated one from the Open Quantum Materials Database"}, "values": {"gap_slope_with_pressure_meV_per_GPa": 5.2, "gap_slope_with_log_volume_eV": -0.62, "least_direct_gap_slope_with_log_volume_eV": 3.08, "hydrostatic_bulk_modulus_GPa": 119}, "ground_state": {"method": "r²SCAN", "program": "dft", "energy_above_hull_meV_per_atom": 82, "band_gap_eV": 0.99, "magnetic_order": "none"}, "notes_on_the_results": {"notes": ["With 2% less and more volume (steps of 0.02 in ln V), and the shape and atoms relaxed, the pressure changes by +2.49 and −2.28 GPa, which is a bulk modulus of 119 GPa. Each 1% of volume changes a by 0.50%, b by 0.33% and c by 0.17%.", "The r²SCAN gap changes by +12 meV when squeezed and by −13 meV when stretched, so dE/d ln V is −0.62 eV and dE/dP is 5.2 meV per GPa.", "The least direct gap changes by −63 meV when squeezed and by +60 meV when stretched, so its dE/d ln V is 3.08 eV and its dE/dP is −25.8 meV per GPa.", "A slope of under 1 eV in the volume is within the method's error, so even its sign is unsure."]}, "run_times": {"this_property": ["r²SCAN relaxation in a fixed cell, 6 runs (10 atoms, 288 k-points): from 7 s (1 step) to 14 s (4 steps) on 16 vCPUs (AMD EPYC), summing to 57 s.", "r²SCAN single point with band energies, 3 runs (10 atoms, bands at 50 k-points): from 9 s (80 k-points) to 16 s (160 k-points) on 4 vCPUs (AMD EPYC), summing to 37 s.", "Together these used 18 vCPU-minutes."]}}